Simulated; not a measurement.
{"formula": "C6H8AgBrN2", "space_group": "P2_1/c", "property": "refractive index and optical absorption", "method": {"name": "r²SCAN+rVV10 by independent particles, moved to HSE06's gap, without excitons, local fields, phonons or spin–orbit coupling", "program": "dft", "known_error": "In our tests on 54 crystals with direct gaps over 1.2 eV, it missed the refractive index measured below the gap by 3% on average, while Abbe numbers were about a quarter too high, and absorption near the edge was often only half the measured."}, "notes": ["Local fields would lower the index and the absorption most for light polarised perpendicular to its layers. In our tests on four layered semiconductors, that index less the one within the layers was 0.2 to 0.6 too high, so a large birefringence may be half the real one, and a small one many times too small or of the wrong sign.", "The onsets share the error of HSE06's gap. In our tests on 80 compounds of Cu or Ag, HSE06 missed the measured gap by 0.35 eV on average, and was usually too narrow.", "Coordinates of k are in the reciprocal axes of the conventional cell.", "The remaining notes are on the crystal's structure and ground state.", "r²SCAN+rVV10 puts Cu's and Ag's filled d levels too high, so such a compound's gap is typically 0.6 to 1.1 eV too narrow, and can close."], "structure": {"cell": {"a": 6.285, "b": 7.149, "c": 17.444, "beta": 100.72}, "sites": [["Ag", "4e", 0.1026, 0.0498, 0.0832], ["C", "4e", 0.0104, 0.4956, 0.2487], ["C", "4e", 0.1252, 0.04, 0.6898], ["C", "4e", 0.2959, 0.0925, 0.8436], ["C", "4e", 0.3386, 0.1033, 0.7095], ["C", "4e", 0.4235, 0.1296, 0.7885], ["C", "4e", 0.4735, 0.1378, 0.6485], ["N", "4e", 0.092, 0.0301, 0.8246], ["N", "4e", 0.3479, 0.2185, 0.5767], ["H", "4e", 0.0486, 0.4835, 0.1296], ["H", "4e", 0.154, 0.0485, 0.2649], ["H", "4e", 0.2566, 0.1151, 0.5463], ["H", "4e", 0.3601, 0.1121, 0.9053], ["H", "4e", 0.3939, 0.7328, 0.8286], ["H", "4e", 0.4123, 0.6801, 0.692], ["H", "4e", 0.4531, -0.0042, 0.3644], ["H", "4e", 0.4565, 0.2557, 0.5425], ["Br", "4e", 0.2208, 0.765, 0.516]], "relaxed_in": "r²SCAN+rVV10", "starting_structure": "a measured one from the Crystallography Open Database"}, "values": {"refractive_index_at_long_wavelengths": 1.81, "electronic_permittivity": 3.27, "refractive_index_at_589_nm": 1.85, "refractive_index_at_589_nm_by_polarisation": {"along b": 1.74, "at 28° from a": 1.88, "at 17° from c": 1.93}, "birefringence_at_long_wavelengths": 0.163, "birefringence_at_589_nm": 0.182, "abbe_number": 25, "onset_of_direct_absorption_at_1_per_μm_eV": 3.85, "onset_above_band_gap_eV": 0.11, "onset_of_direct_absorption_at_10_per_μm_eV": 4.46, "direct_absorption_at_589_nm_per_μm": 0, "efficiency_of_an_ideal_solar_cell_0.5_μm_thick_by_direct_absorption_percent": 0.2}, "ground_state": {"method": "r²SCAN+rVV10", "program": "dft", "energy_above_hull_meV_per_atom": 191, "magnetic_order": "none"}, "notes_on_the_results": {"notes": ["Every transition is moved up by 1.04 eV, which makes the least direct gap 3.74 eV, as in HSE06. That is also its band gap.", "The transition across r²SCAN+rVV10's least direct gap, at the zone-boundary point k = (0.5, 0, 0), is forbidden or nearly so: its Kane energy 2|p|²/m is under 0.01 eV. The first transition at that point whose mean Kane energy is 1 eV or more lies 2.09 eV higher.", "The polarisations' onsets lie close together: their spread, from where one reaches 1 per μm to where all do, is 0.07 eV.", "Up to 11 eV, the mean ε₂, smoothed by 0.1 eV, has 5 peaks, of which the lowest in energy and the most prominent are 0.84 at 4.6 eV, 3.9 at 6.1 eV, 5.3 at 6.5 eV and 2.7 at 7.0 eV.", "The remaining notes are on the crystal's structure and ground state.", "Its volume ends 6% smaller than in the measured structure from which it began. The calculation leaves out thermal and zero-point expansion."]}, "run_times": {"this_property": ["HSE06 single point with band energies (72 atoms, 18 k-points, bands at 6 k-points): 43 s on 32 vCPUs (AMD EPYC).", "r²SCAN+rVV10 single point with independent-particle optics (72 atoms, 24 k-points, 12-point k-mesh for the optics, 317 bands, k·p interpolation between the k-points): 50 s on 16 vCPUs (AMD EPYC).", "r²SCAN+rVV10 single point with independent-particle optics (72 atoms, 24 k-points, 1 k-point for the optics, 103 empty bands): 36 s on 16 vCPUs (AMD EPYC).", "Together these used 46 vCPU-minutes."]}}